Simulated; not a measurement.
{"formula": "Nb2PdGa3", "space_group": "P6_3/mmc", "property": "plasma frequency and Fermi velocity", "method": {"name": "r²SCAN", "program": "The DFT code and BoltzTraP2 26.3.1", "known_error": "In our tests on 28 metals, its plasma frequencies missed the measured ones by 13% in the median and were mostly too high, most of all in the magnets Fe and FeSn, at 1.7 and 2.6 times the measured."}, "notes": ["BoltzTraP2 interpolated the bands from 3978 irreducible k-points. The sums over the Fermi surface are at 300 K, without spin–orbit coupling. The plasma frequency is Drude's, unscreened. All electrons are taken to have one mean free path λ, which isn't calculated. Correlations that make electrons heavier are left out."], "values": {"plasma_frequency_eV": 2.92, "rms_fermi_velocity_1e5_m_per_s": 4.26, "resistivity_times_mean_free_path_1e-16_ohm_m2": 26.0, "lowest_plasma_frequency_eV": 2.46, "highest_plasma_frequency_eV": 3.68, "resistivity_times_mean_free_path_along_best_axis_1e-16_ohm_m2": 17.1, "resistivity_times_mean_free_path_along_worst_axis_1e-16_ohm_m2": 35.2}, "structure": {"cell": {"a": 5.171, "c": 7.988}, "sites": [["Nb", "4f", "1/3", "2/3", 0.0726], ["Pd", "2a", 0, 0, 0], ["Ga", "6h", 0.8274, 0.6548, 0.25]], "relaxed_in": "r²SCAN", "starting_structure": "a calculated one from the Alexandria database"}, "ground_state": {"method": "r²SCAN", "program": "dft", "energy_above_hull_meV_per_atom": 0, "magnetic_order": "none"}, "notes_on_the_results": {"notes": ["The plasma frequency is 2.46 eV in the ab plane and 3.68 along c, with a root mean square of 2.92. On their own k-mesh, these sums have 0.28 states per eV and atom at the Fermi level.", "The resistivity times λ is 35.2 × 10⁻¹⁶ Ω m² in the ab plane and 17.1 along c, with a harmonic mean of 26.0."]}, "run_times": {"this_property": ["r²SCAN single point with band energies (12 atoms, 320 k-points, bands at 48 k-points): 14 s on 4 vCPUs (AMD EPYC).", "r²SCAN single point with band energies, 12 runs (12 atoms, 320 k-points): from 11 s (bands at 105 k-points) to 39 s (bands at 1,326 k-points) on 16 vCPUs, summing to 4.5 min.", "BoltzTraP2, band interpolation and Boltzmann transport, 5 runs (12 atoms, 5 bands): from 4 s (48 irreducible k-points) to 18 s (1,440 irreducible k-points) on 4 vCPUs, summing to 36 s.", "BoltzTraP2, band interpolation and Boltzmann transport (12 atoms, 5 bands, 3,978 irreducible k-points): 1.7 min on 32 vCPUs (AMD EPYC).", "Together these used 2.1 vCPU-hours."]}}